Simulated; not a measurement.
{"fragment": "H", "formula": "H", "covered_by": "H*, 12 in the cell, or 9.6 a nm²", "face": "tetragonal WSi₂(112)", "about": "Part of a network of reactions for the thermal atomic layer deposition of WSi2 on itself. The slab was cut from the crystal at rev-vdW-DF2's lattice (a = 3.226, c = 7.858 Å), and is 8.4 Å thick, with its lowest 57% of atoms held and Si outermost. In rev-vdW-DF2 it had the lowest surface energy of 19 endings of 9 low-index faces that aren't polar, each in its smallest cell, at chemical potentials midway between those of the film's equilibria with its two neighbouring solids. In rev-vdW-DF2's tests of this slab with Cl, CO and an adatom, a finer k-mesh than the energies' moved an energy of adsorption by up to 0.005 eV (0.3%), a wider cell (where the site was the same) by 0.04 eV (2.4%), and more held layers by 0.09 eV (5.5%), where the percentages are of those energies' mean size. Its outer atoms shift off their symmetric places, in patterns that lie within 0.02 eV a cell of one another. The film is taken to be this form of the crystal, though it may grow in another, or be amorphous.", "method": "Plane-wave PAW DFT in our DFT code. rev-vdW-DF2 made the structures and vibrations, from starts that learned potentials proposed, and r²SCAN+rVV10, optB88-vdW and RPBE are single points on those structures. optB88-vdW is close kin to rev-vdW-DF2, so their agreement shows little. RPBE has no dispersion, so it binds large fragments too weakly, to the slab and to each other. A star marks what is adsorbed. Energies are electronic, with no zero-point energy unless they say so. PET-MAD ran with D3 dispersion. The slab is W24Si60, with its lowest 48 atoms held, in a cell of 1.24 nm² by 22.5 Å, with a dipole correction. Its k-mesh is 2×2 shifted for structures and 3×3 for energies, which are extrapolated from a Gaussian smearing of 0.2 eV. Each energy had a search for lower electronic states. rev-vdW-DF2's also tested for a magnet, and the other methods have spin only where it found one. In a bond or a structure the slab's atoms are marked (s) and the layer's (l), and z is from the slab's highest atom under the layer alone. Atoms count as bonded within 1.22 times the sum of their covalent radii plus 0.1 Å, and hollows of different stacking aren't told apart. Wavenumbers are with the slab held still, so by the reduced mass the stretch of a bond to one of its atoms is too low, by up to about half where that atom is much the lighter. The layer is held still too, so the stretch of a heavy atom's bond to one of its light atoms can be several times too low. The layer's copies are spectators, and whatever the equation names is added to them. Every structure has that same count, which stay whole on the slab but are arranged anew, and its energy is taken against the layer alone, as its own search arranged it, which needn't be the lowest way. What is added can squeeze the spectators into the rest of a small cell, which can cost more than on a wide face at this coverage. Only a metal atom that is added, bare or in a complex, may bond to spectators, and not if one of its ligands is their like. Any other bond to one counts as another species, and so as another step. Whether such a layer would form, or last at a process's temperature, isn't tested here.", "the_layer_alone_in_rev-vdW-DF2": {"copies_by_their_bonds": {"H to 1 W": 6, "H to 1 Si": 6}}, "known_errors": ["Against 9 binding energies of H, O and small molecules on Ru, Rh and Ir, derived from measurements, the mean absolute error was 0.33 eV (29% of the mean size) in rev-vdW-DF2, 0.49 (43%) in r²SCAN+rVV10, 0.33 (29%) in optB88-vdW and 0.29 (25%) in RPBE. In rev-vdW-DF2, all of them were too strong. RPBE's error is mostly that of NH₃ and two alkanes, which it binds too weakly or not at all. In rev-vdW-DF2, 7 differences between them of over 0.2 eV (0.61 on average) were 25% off, and 100% had the right sign. So rev-vdW-DF2 missed our pass mark (0.2 eV and 25%, with differences under 50% off and 85% right in sign). Trends between faces are barely tested. No measured case had a halogen, a precursor or a large ligand, or was on Mo or a compound.", "That check is of clean faces. Among spectators only two values were checked, water's binding among O on Ru and CO's barrier to burning among O on Rh (with 0.44 of a layer, against the measured 0.5), and the mean absolute error was 0.18 eV (20% of the mean size) in rev-vdW-DF2, 0.33 (37%) in r²SCAN+rVV10, 0.18 (21%) in optB88-vdW and 0.27 (30%) in RPBE. These are too few for a pass.", "A lower arrangement may exist. A fragment that is no step's reactant has seldom had such a start.", "Of 161 random states and tops on covered faces, a search twice as long from another seed found one lower by over 0.1 eV for 29 (18%), by 1.12 eV at most, and only a higher one for 25. It found one for 1 of the 2 that had none.", "In 14 random cases with no spin in the narrower cells, VASP's r²SCAN+rVV10 gave the saddles' heights over their two ends within 0.008 eV of this program's on average (1.0% of their mean size), and 0.04 eV at worst."], "search": "The learned potential PET-MAD relaxed 68 starts, and then 32 changes to the lowest. Some were set aside, as a spectator rose out of contact with the slab (6 starts). Another learned potential relaxed the lowest again. DFT relaxed 5 of the proposed structures.", "reaction": "0.5 H2(g) → H*", "its_energy_eV": {"covered": {"rev-vdW-DF2": 0.01, "r²SCAN+rVV10": -0.05, "optB88-vdW": 0.02, "RPBE": 0.16, "range": "0.21 eV, of values near zero (0.07 eV without RPBE)", "signs": "differ, but only by RPBE's"}, "clean": {"rev-vdW-DF2": -0.57, "r²SCAN+rVV10": -0.68, "optB88-vdW": -0.58, "RPBE": -0.52}}, "rise_from_the_clean_face_eV": {"rev-vdW-DF2": 0.58, "r²SCAN+rVV10": 0.64, "optB88-vdW": 0.6, "RPBE": 0.68, "range": "0.10 eV, 16% of their mean size (0.06 eV without RPBE)", "signs": "agree"}, "in_rev-vdW-DF2": {"bonded": "H to 1 W", "bonded_on_the_clean_face": "H to 1 Si", "bonds_to_the_slab_Å": {"H1–W(s)": [1.75]}, "bader_charge_e": -0.3, "work_function_eV": {"the_layer_alone": 4.68, "with_it": 4.55}, "wavenumbers_cm-1": "433 555 1831", "to_the_nearest_spectators_Å": ["H1–H(l) 2.34", "H1–H(l) 2.69", "H1–H(l) 3.39"], "structure_Å": "H1 0.00 0.00 0.48; W(s) 0.16 0.12 -1.26; H(l) -1.53 -1.45 1.50; H(l) 1.55 1.94 1.50; H(l) 3.38 0.15 0.20"}, "run_times": ["a search for a fragment's layers with the learned potential PET-MAD (113 atoms): 2,451 s on 16 vCPUs (AMD EPYC).", "anneals by molecular dynamics, and relaxations with a learned potential, and not DFT (96 atoms): 114 s on one shared H100.", "relaxations with a learned potential, and not DFT, 2 runs (96 to 97 atoms): 1 to 2 s each on one shared H100.", "rev-vdW-DF2 relaxation of a slab in our DFT code, 10 runs (96 to 97 atoms): 47 to 168 s each on 16 vCPUs (AMD EPYC, Intel Xeon).", "rev-vdW-DF2 single point on a slab in our DFT code, with a search for lower electronic states, 4 runs (96 to 97 atoms): 15 to 268 s each on 16 vCPUs (AMD EPYC, Intel Xeon).", "a search for a fragment's poses with the learned potential PET-MAD (85 atoms): 98 s on 16 vCPUs (AMD EPYC).", "a search for a fragment's poses among spectators with the learned potential PET-MAD (97 atoms): 229 s on 16 vCPUs (AMD EPYC).", "r²SCAN+rVV10 single point on a slab in our DFT code, with a search for lower electronic states, 2 runs (96 to 97 atoms): 108 to 122 s each on 16 vCPUs (AMD EPYC, Intel Xeon).", "optB88-vdW single point on a slab in our DFT code, with a search for lower electronic states, 2 runs (96 to 97 atoms): 30 to 37 s each on 16 vCPUs (AMD EPYC).", "RPBE single point on a slab in our DFT code, with a search for lower electronic states, 2 runs (96 to 97 atoms): 23 to 55 s each on 16 vCPUs (AMD EPYC, Intel Xeon).", "rev-vdW-DF2 force constants of an adsorbate by finite differences in our DFT code (97 atoms): 65 s on 16 vCPUs (AMD EPYC)."]}